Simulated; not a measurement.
{"material": "amorphous Si₃₇B₃₅H₂₈ at 2.081 g/cm³", "nominal_atomic_percent": {"B": 35.0, "H": 28.0, "Si": 37.0}, "how_its_cells_were_made": "Learned potentials (NEPs) cooled 6 melts of about 124 atoms (starting temperature 2100 to 2300 K) at 4.6 to 20 K/ps, at the stated density. Of several coolings of each, the amorphous one of lowest energy was annealed by the learned potential PET-MAD. The amorphous ones were 6 from NEP89. VASP, in r²SCAN+rVV10 without spin, then relaxed each glass's atoms at 0 K. Springs hindered gas molecules from forming while it was hot. The density is an input. So fast a quench leaves far more dangling bonds than a real film has, and the composition may really crystallise or unmix.", "cell": "Number 6 of 6. One cell's values scatter about the glass's.", "atoms_in_the_cell": {"B": 43, "H": 35, "Si": 46}, "structure": {"method": "A learned potential's quench, last relaxed in r²SCAN+rVV10 by our DFT code.", "cubic_cell_side_angstrom": 11.266, "positions_angstrom": {"B": [[8.87, 6.3, 6.77], [6.56, 3.21, 6.51], [4.37, 0.14, 9.03], [0.25, 8.83, 2.16], [5.86, 0.29, 8.2], [6.07, 5.81, 7.78], [6.47, 4.21, 7.86], [0.09, 10.06, 0.93], [2.9, 10.93, 8.19], [5.49, 10.05, 9.01], [7.86, 5.39, 8.09], [3.81, 9.72, 9.01], [1.28, 8.81, 0.69], [1.67, 10.5, 0.26], [3.09, 9.29, 7.47], [1.17, 9.48, 3.5], [8.03, 3.53, 7.48], [4.0, 9.3, 6.02], [2.54, 5.7, 0.74], [0.0, 10.49, 2.63], [5.57, 4.72, 6.32], [6.45, 3.86, 4.88], [2.79, 9.88, 2.87], [5.97, 6.47, 6.16], [7.3, 6.85, 7.17], [4.25, 0.68, 7.27], [6.23, 5.56, 4.76], [2.62, 11.15, 1.66], [2.85, 9.47, 1.13], [5.96, 0.06, 6.52], [9.15, 5.37, 5.32], [6.39, 10.0, 7.56], [5.65, 9.72, 6.05], [4.51, 10.97, 5.66], [1.94, 8.49, 2.28], [9.29, 4.66, 7.01], [3.02, 4.15, 1.05], [7.77, 4.93, 4.36], [7.59, 6.6, 5.43], [1.56, 11.15, 3.12], [4.86, 8.86, 7.77], [3.06, 10.75, 6.5], [0.92, 0.21, 1.49]], "H": [[7.36, 7.93, 7.61], [1.37, 6.01, 0.69], [3.85, 9.09, 0.62], [8.27, 5.51, 9.21], [3.77, 9.79, 3.51], [8.4, 2.64, 8.18], [7.86, 7.57, 4.77], [10.33, 4.48, 7.55], [4.4, 4.49, 6.33], [9.71, 7.1, 7.05], [2.02, 11.0, 5.85], [3.29, 6.65, 0.71], [6.33, 9.24, 5.05], [10.23, 10.85, 3.08], [5.75, 3.45, 8.61], [7.53, 9.69, 7.67], [5.2, 9.16, 2.18], [8.02, 5.0, 3.08], [10.4, 10.12, 0.22], [6.8, 0.67, 5.95], [5.1, 7.23, 5.99], [10.01, 4.44, 5.7], [0.51, 4.3, 9.03], [1.03, 9.1, 4.62], [3.46, 0.73, 1.56], [10.33, 9.85, 5.26], [5.99, 2.22, 6.67], [8.49, 8.25, 9.12], [2.28, 7.3, 2.57], [4.43, 0.16, 4.57], [4.0, 1.84, 7.1], [3.39, 9.14, 9.95], [6.05, 9.69, 9.99], [6.63, 1.11, 8.58], [3.63, 8.54, 5.2]], "Si": [[1.86, 4.06, 6.43], [9.71, 10.7, 8.05], [10.14, 4.56, 0.55], [1.3, 6.34, 5.62], [3.07, 2.97, 4.63], [6.01, 3.08, 10.18], [5.89, 7.88, 1.92], [0.39, 1.94, 0.8], [10.03, 7.55, 2.43], [2.44, 2.85, 10.97], [4.8, 4.23, 1.87], [7.89, 9.87, 0.5], [11.09, 4.42, 2.73], [10.01, 6.79, 0.15], [2.1, 4.21, 2.8], [8.09, 1.96, 1.97], [1.64, 7.88, 7.41], [8.03, 4.2, 1.46], [4.84, 7.05, 8.78], [10.29, 2.29, 2.76], [9.25, 10.78, 5.69], [10.18, 2.57, 10.42], [0.4, 2.17, 6.39], [5.98, 7.15, 10.9], [7.91, 1.92, 10.83], [2.8, 6.24, 3.81], [0.75, 7.61, 10.47], [2.49, 6.5, 9.15], [6.23, 4.94, 0.24], [9.89, 1.67, 4.98], [8.02, 8.73, 2.55], [5.06, 6.14, 3.26], [2.01, 4.22, 8.88], [8.3, 3.28, 5.49], [1.38, 10.99, 9.49], [4.35, 1.44, 10.56], [8.15, 7.86, 10.5], [0.1, 9.13, 8.71], [1.75, 1.07, 4.74], [7.45, 10.3, 4.21], [10.61, 6.13, 4.22], [8.58, 11.17, 10.01], [5.28, 2.82, 3.67], [6.32, 0.81, 3.03], [6.15, 0.34, 0.73], [11.11, 1.31, 8.59]]}}, "density": {"method": "It's an input.", "g_per_cm3": 2.08}, "pressure": {"method": "The static pressure at that density, in r²SCAN+rVV10 by our DFT code.", "known_error": "It was within 1.5 GPa of VASP's in 19 films. It depends on the quench, and isn't a prediction of a deposited film's stress.", "gpa": 2.5}, "thermal_conductivity": {"method": "Calculated by the harmonic theory of Allen and Feldman, in r²SCAN+rVV10 without spin, by our plane-wave PAW DFT code. That relaxed the cell's atoms again at its volume, to 0.003 eV/Å, and found its force constants by perturbation theory, at 500 eV and the k-point (¼, ¼, ¼). They were interpolated to 4×4×4 wavevectors, with the long-ranged forces of the Born charges. A mode's diffusivity sums its couplings to the others by the heat flux, and we gave that sum's delta function a Gaussian's standard deviation of 1.6 meV, which is four spacings of the lower half of the modes. The modes have Bose–Einstein statistics, and the structure is frozen at every temperature. Anharmonicity, the long free paths of sound waves, any electrons' heat and a film's interfaces are left out.", "known_error": "It failed its check, and can read far too low. For 17 films of silicon nitride, silicon and carbon at room temperature, it gave a median 0.7 of the measured value, and 0.4 to 1.0 for eight in ten. It told them apart no better than one constant does. Hydrogenated silicon came out at a third of the measured value, and a bulk diamond-like carbon at under a tenth. Three carbon films read 0.8 to 1.5 at room temperature, and 0.4 to 0.9 at 100 K.", "cautions": ["Some of these results are doubtful; see the notes after them."], "at_300_k_w_per_m_k": 0.541, "along_x_y_and_z_at_300_k_w_per_m_k": [0.499, 0.521, 0.603], "by_temperature_w_per_m_k": {"100 K": 0.322, "150 K": 0.419, "200 K": 0.477, "250 K": 0.515, "300 K": 0.541, "400 K": 0.572, "500 K": 0.59, "600 K": 0.601}, "notes_on_the_results": {"cautions": ["In this cell, halving or doubling the Gaussian changes the value at 100 K by 14%."]}}, "dielectric_response": {"method": "Perturbation theory in r²SCAN+rVV10 by our DFT code, on a shifted 2×2×2 mesh, with the ions' part from the harmonic modes at Γ. One soft mode can dominate that part in a cell.", "known_error": "These weren't checked against measurements, and defect levels in a quenched cell's gap can inflate them. In 16 cells the electronic constant was a median 7% above that of a method in VASP, and the static one 11%.", "electronic_dielectric_constant": 13.9, "static_dielectric_constant": 16.9, "mean_born_charges_e": {"B": -0.19, "H": -0.47, "Si": 0.54}}, "run_times": ["r²SCAN+rVV10 relaxation, perturbation theory with a field and Allen–Feldman sums in our DFT code (124 atoms): 796 s on 16 vCPUs (AMD EPYC)."]}